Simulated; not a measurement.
{"subject": "A step of wet etching: the Hf–O bond of Hf(OH)₃–OHf(OH)₃, attacked in water by HBr, with 3 further water molecules", "context": "The cluster is a free molecule that stands for one site of HfO₂, with no lattice to hold it. A metal starts with at most four neighbours here, fewer than it has in many solids, and so may react far more easily than its film. Its levels include its uptake of water, which is taken to be fast, so they aren't like for like with a nonmetal's. It can take up only the case's own few waters, which it shares with any second metal, so it may still have too few. The etchant is met in hydrobromic acid. Clusters and etchants are crossed systematically, so this needn't be a workable etch, and one step's rate isn't a film's etch rate.", "cluster_smiles": "[OH][Hf]([OH])([OH])[O:2][Hf:1]([OH])([OH])[OH]", "etchant_smiles": "[BrH:3]", "numbered_atoms": "1 is the centre, 2 leaves it, and 3 or an atom like it attacks. Protons on N, O, S and halogens are free to move, so the names are of the starting forms.", "total_charge": 0, "method": {"search": "A learned potential (OrbMol-v2), with a correction for the solvent that we fitted to DFT, searched at random for the complexes, intermediates and saddles, with protons passing directly or by way of the other molecules. It kept only paths on which the named etchant breaks the named bond, though a water may bind the centre too, and which leave the cluster's other bonds whole. So an attack by another of the molecules, on another bond or on a capping group may be faster. It also left out structures with a further bridge to a metal, which can be much lower. Most of that search ran on a quicker network that we taught to copy the potential, which then refined the lowest. A second search tried more of the waters on each metal, and other ways of sharing them and their protons, at the minima and saddles of the likelier paths, and a third did so again at those that then seemed to decide the barrier. DFT converged those that seemed clearly lower, and ωB97M-V chose among them. B3LYP-D4 binds each of a metal's ligands about 10 kJ/mol more weakly than ωB97M-V. That, and its liking for H₃O⁺, were then allowed for in choosing those forms, the paths and the side wells. All structures are closed shells, so no path by way of radicals, or of the solid's own electrons and holes, was searched.", "structures_and_vibrations": "B3LYP-D4 in PySCF, in a C-PCM continuum of water with SMD's radii (but at least 2 Å for metals), then converged the lowest candidates, followed each saddle downhill to both its ends by relaxations in short steps, and gave the vibrations, by differences of its forces. Its basis is def2-SVP on H to F, and def2-TZVP on heavier atoms without the main groups' f functions, with diffuse functions on N, chalcogens and halogens. Every structure, vibration and energy here is from DFT or beyond. ", "energies": "Final energies are single points by PySCF, in the def2-TZVPD basis with density fitting, in SMD's continuum of water at 25 °C, with SMD18's radii for Br and I and at least 2 Å for each metal. Elements past Kr have def2's scalar-relativistic core potentials, and there is no other relativity, no spin–orbit coupling and no counterpoise correction. The second continuum is C-PCM, with 1.2 times the van der Waals radii (1.32 Å for H, and at least 2.4 Å for metals) and no surface tensions. The values in a vacuum are on the same structures. There most ions with two or more negative charges don't bind their last electrons, which only the basis holds in. CCSD(T) is a composite estimate of its basis limit in a vacuum, with ωB97M-V's solvation energy added: Hartree–Fock in quadruple zeta, MP2's correlation extrapolated from triple and quadruple zeta (both by PySCF), and Psi4's DLPNO-CCSD(T) less its local MP2 in triple zeta, with its normal cut-offs, but for a tight one on pairs and looser ones on triples. The bases are jun-cc-pV(n+d)Z for H, B to F and Al to Cl, cc-pwCVnZ for the d block, and aug-cc-pwCVnZ less its highest diffuse shell for the heavier p block, with core potentials from Cu on. The d block's outer cores and the heavier p block's d shells are correlated, and other cores are frozen. On 14 small reactions of ours, the local approximation was 0.014 eV (0.6% of their mean size) from canonical CCSD(T) on average, and at most 0.04 eV (3%), and bound every complex a little too weakly.", "charges_and_bond_orders": "Charges, Wiberg's bond orders (both in intrinsic atomic orbitals) and frontier levels are ωB97M-V's in SMD. Atoms are numbered by their lines in that point's own structure, and angles are in degrees.", "free_energies": "A free energy adds to each method's energy the zero-point and thermal terms of a rigid rotor and harmonic oscillator, with Grimme's free-rotor entropy for soft modes, at 1 mol/L. Each state is the lowest arrangement that was found for it, with no symmetry number or entropy of conformers, so values are for one bond. Changes of conformer and of hydrogen bonds, the moves of protons away from an intermediate's centre or within the reactants' and products' complexes, and a metal's uptake of water are all taken to be fast.", "barriers_and_rates": "The barrier is the largest rise in free energy along the path, from the separate reactants, their complex, or any intermediate that is reached before that rise's top. B3LYP-D4, with estimated thermal terms, judges which minima off the path are so reached. But where such a minimum seemed deep enough to raise the barrier, and its way in lay within about 30 kJ/mol of that top, ωB97M-V at 25 °C settles it for all methods. Every method's barrier is along the path that is lowest by ωB97M-V, which needn't be its own lowest. Rates are Eyring's, with no tunnelling or recrossing. The continuum is that of pure water at 25 °C at every temperature, which is a rough stand-in for a hot or concentrated bath, and its own entropy is counted in the energy. Bringing molecules together costs a gas's entropy here, so a barrier from the separate reactants probably grows too fast with temperature, by roughly 15 kJ/mol in 100 K, and these rates give no reliable activation energy."}, "known_errors": "These calculations missed their check against measurements, in every method. On 31 measured rates of molecules in water, ωB97M-V's barriers are 13 kJ/mol (17%) off on average, which is over a hundredfold in rate. It orders 49 of 53 clearly different pairs of molecules' rates rightly, but its differences are about as far off as the measured ones are large. Against 19 etch rates of Si, Ge and their compounds, each taken as one site's barrier, it's 27 kJ/mol (30%) off, and orders only 16 of 21 clear pairs rightly, so it doesn't predict selectivities. Its 22 activation energies are 30 kJ/mol (51%) too low on average. No molecule tested an oxidation, fluoride's attack on Si, or any bond of Si or Ge but Si–O, and nothing tested HfO₂, ZrO₂, a low-k film or any III–V compound but AlN. For metals, ωB97M-V's barriers are 15 kJ/mol (29%) too low on average for eight exchanges on dissolved Al and Ga. Against nine etch rates of metals' oxides they are 44 (54%) too low, and order only 8 of 14 clear pairs rightly. In our own tests, three new searches in place of the one, with an earlier and less thorough way of following them up, moved 102 barriers by 4 kJ/mol (6%) on average, 13 of them by over 10, and by at most 26. Converging and vibrating the structures again in a triple-zeta basis on every atom moved 21 smaller cases' barriers by 1.2 kJ/mol (1.4%) on average, and by at most 4. The forces leave out the grid's response. Adding it, on a finer grid, moved 34 structures' free energies by 0.3 kJ/mol on average (0.4% of a typical barrier), and by at most 3.", "separate_reactants": {"about": "The zero of every level is the cluster alone at 1 mol/L, and the etchant together with its waters at 1 mol/L, each in the continuum. That leaves out the coming together of Br⁻ and H₃O⁺ from a dilute bath, whose free energy is +25 kJ/mol by ωB97M-V at 1 mol/L, from three waters round each. Its metal has taken up no more water there, so the other levels include any that it then binds.", "cluster": {"centre": "Hf6", "centre's_charge": 1.86, "centre's_neighbours": [{"atoms": "Hf6–O5", "group": "O(Hf), which leaves", "length_ang": 1.968, "bond_order": 0.92, "charge": -0.86, "hydrogen_bonds_accepted": 0}, {"atoms": "Hf6–O7", "group": "OH", "length_ang": 1.984, "bond_order": 0.88, "charge": -0.87, "hydrogen_bonds_accepted": 0, "angle_from_the_leaving_atom": 113}, {"atoms": "Hf6–O8", "group": "OH", "length_ang": 2.009, "bond_order": 0.8, "charge": -0.87, "hydrogen_bonds_accepted": 1, "angle_from_the_leaving_atom": 103}, {"atoms": "Hf6–O9", "group": "OH", "length_ang": 1.998, "bond_order": 0.85, "charge": -0.88, "hydrogen_bonds_accepted": 0, "angle_from_the_leaving_atom": 109}], "highest_filled_eV": -10.87, "lowest_empty_eV": 0.514}, "etchant_with_its_waters": {"molecules": "Br⁻ + H₃O⁺ + 2 H₂O", "highest_filled_eV": -9.061}}, "mechanism": "binding first: the metal takes a new group, beside its waters or in place of one, and the bond breaks afterwards", "lowest_path_found": [{"point": "the reactants' complex", "molecules": "Hf₂H₁₃O₁₀⁺ + Br⁻", "free_energy_at_25_C_kJ_per_mol": {"ωB97M-V": -114.4, "PBE0-D3(BJ)": -87.7, "r²SCAN-D4": -99.7, "LC-ωPBE-D3(BJ)": -110.1, "ωB97M-V in C-PCM": -149.6}, "energy_without_thermal_terms_by_ωB97M-V_kJ_per_mol": -188.4, "centre": "Hf6", "centre's_charge": 1.82, "centre's_neighbours": [{"atoms": "Hf6–O5", "group": "OH(Hf), which leaves", "length_ang": 2.154, "bond_order": 0.49, "charge": -0.81, "hydrogen_bonds_accepted": 0}, {"atoms": "Hf6–O7", "group": "OH", "length_ang": 1.97, "bond_order": 0.96, "charge": -0.82, "hydrogen_bonds_accepted": 0, "angle_from_the_leaving_atom": 162}, {"atoms": "Hf6–O8", "group": "OH₂", "length_ang": 2.209, "bond_order": 0.41, "charge": -0.72, "hydrogen_bonds_accepted": 0, "angle_from_the_leaving_atom": 78}, {"atoms": "Hf6–O9", "group": "OH", "length_ang": 2.013, "bond_order": 0.78, "charge": -0.83, "hydrogen_bonds_accepted": 1, "angle_from_the_leaving_atom": 91}, {"atoms": "Hf6–O12", "group": "OH", "length_ang": 2.001, "bond_order": 0.86, "charge": -0.88, "hydrogen_bonds_accepted": 0, "angle_from_the_leaving_atom": 89}]}, {"point": "saddle 1", "what": "Between the two ends of its descents, Hf6–Br10 forms.", "unstable_mode_per_cm": "46i", "that_mode_mostly_changes": ["Hf6–Br10"], "free_energy_at_25_C_kJ_per_mol": {"ωB97M-V": -97.0, "PBE0-D3(BJ)": -67.8, "r²SCAN-D4": -79.7, "LC-ωPBE-D3(BJ)": -91.0, "ωB97M-V in C-PCM": -132.4}, "energy_without_thermal_terms_by_ωB97M-V_kJ_per_mol": -164.9, "centre": "Hf6", "centre's_charge": 1.79, "centre's_neighbours": [{"atoms": "Hf6–O5", "group": "OH(Hf), which leaves", "length_ang": 2.098, "bond_order": 0.57, "charge": -0.8, "hydrogen_bonds_accepted": 0}, {"atoms": "Hf6–O7", "group": "OH", "length_ang": 2.024, "bond_order": 0.78, "charge": -0.82, "hydrogen_bonds_accepted": 1, "angle_from_the_leaving_atom": 89}, {"atoms": "Hf6–O8", "group": "OH₂", "length_ang": 2.322, "bond_order": 0.31, "charge": -0.7, "hydrogen_bonds_accepted": 0, "angle_from_the_leaving_atom": 83}, {"atoms": "Hf6–O9", "group": "OH", "length_ang": 1.973, "bond_order": 0.94, "charge": -0.82, "hydrogen_bonds_accepted": 0, "angle_from_the_leaving_atom": 139}, {"atoms": "Hf6–Br10", "group": "Br", "length_ang": 3.656, "bond_order": 0.12, "charge": -0.79, "hydrogen_bonds_accepted": 2, "angle_from_the_leaving_atom": 62}, {"atoms": "Hf6–O12", "group": "OH", "length_ang": 2.0, "bond_order": 0.82, "charge": -0.82, "hydrogen_bonds_accepted": 1, "angle_from_the_leaving_atom": 102}]}, {"point": "intermediate 1", "what": "an intermediate with the bond whole, and a new group other than water on the metal", "molecules": "Hf₂H₁₃O₁₀Br", "free_energy_at_25_C_kJ_per_mol": {"ωB97M-V": -136.5, "PBE0-D3(BJ)": -101.8, "r²SCAN-D4": -116.4, "LC-ωPBE-D3(BJ)": -133.2, "ωB97M-V in C-PCM": -184.1}, "energy_without_thermal_terms_by_ωB97M-V_kJ_per_mol": -204.2, "centre": "Hf6", "centre's_charge": 1.61, "centre's_neighbours": [{"atoms": "Hf6–O5", "group": "OH(Hf), which leaves", "length_ang": 2.193, "bond_order": 0.44, "charge": -0.81, "hydrogen_bonds_accepted": 0}, {"atoms": "Hf6–O7", "group": "OH", "length_ang": 2.012, "bond_order": 0.85, "charge": -0.86, "hydrogen_bonds_accepted": 0, "angle_from_the_leaving_atom": 167}, {"atoms": "Hf6–O8", "group": "OH", "length_ang": 2.0, "bond_order": 0.87, "charge": -0.86, "hydrogen_bonds_accepted": 0, "angle_from_the_leaving_atom": 96}, {"atoms": "Hf6–O9", "group": "OH", "length_ang": 2.06, "bond_order": 0.67, "charge": -0.83, "hydrogen_bonds_accepted": 1, "angle_from_the_leaving_atom": 83}, {"atoms": "Hf6–Br10", "group": "Br", "length_ang": 2.784, "bond_order": 0.57, "charge": -0.62, "hydrogen_bonds_accepted": 0, "angle_from_the_leaving_atom": 85}, {"atoms": "Hf6–O12", "group": "OH₂", "length_ang": 2.277, "bond_order": 0.34, "charge": -0.72, "hydrogen_bonds_accepted": 0, "angle_from_the_leaving_atom": 83}]}, {"point": "saddle 2", "what": "Between the two ends of its descents, Hf6–O5 breaks.", "unstable_mode_per_cm": "84i", "that_mode_mostly_changes": ["O5–Hf6"], "free_energy_at_25_C_kJ_per_mol": {"ωB97M-V": -77.8, "PBE0-D3(BJ)": -52.5, "r²SCAN-D4": -66.3, "LC-ωPBE-D3(BJ)": -75.5, "ωB97M-V in C-PCM": -122.0}, "energy_without_thermal_terms_by_ωB97M-V_kJ_per_mol": -144.0, "centre": "Hf6", "centre's_charge": 1.67, "centre's_neighbours": [{"atoms": "Hf6–O5", "group": "OH(Hf), which leaves", "length_ang": 3.193, "bond_order": 0.06, "charge": -0.83, "hydrogen_bonds_accepted": 1}, {"atoms": "Hf6–O7", "group": "OH", "length_ang": 1.984, "bond_order": 0.92, "charge": -0.84, "hydrogen_bonds_accepted": 0, "angle_from_the_leaving_atom": 167}, {"atoms": "Hf6–O8", "group": "OH", "length_ang": 2.003, "bond_order": 0.85, "charge": -0.89, "hydrogen_bonds_accepted": 0, "angle_from_the_leaving_atom": 60}, {"atoms": "Hf6–O9", "group": "OH", "length_ang": 2.077, "bond_order": 0.64, "charge": -0.85, "hydrogen_bonds_accepted": 1, "angle_from_the_leaving_atom": 74}, {"atoms": "Hf6–Br10", "group": "Br", "length_ang": 2.774, "bond_order": 0.58, "charge": -0.61, "hydrogen_bonds_accepted": 0, "angle_from_the_leaving_atom": 82}, {"atoms": "Hf6–O12", "group": "OH", "length_ang": 2.072, "bond_order": 0.64, "charge": -0.84, "hydrogen_bonds_accepted": 1, "angle_from_the_leaving_atom": 89}]}, {"point": "the products' complex", "molecules": "HfH₉O₆⁺ + HfH₄O₄Br⁻", "free_energy_at_25_C_kJ_per_mol": {"ωB97M-V": -95.0, "PBE0-D3(BJ)": -71.6, "r²SCAN-D4": -82.8, "LC-ωPBE-D3(BJ)": -94.2, "ωB97M-V in C-PCM": -134.9}, "energy_without_thermal_terms_by_ωB97M-V_kJ_per_mol": -159.7, "centre": "Hf6", "centre's_charge": 1.7, "centre's_neighbours": [{"atoms": "Hf6–O5", "group": "OH₂(Hf), which leaves", "length_ang": 3.749, "bond_order": 0, "charge": -0.71, "hydrogen_bonds_accepted": 0}, {"atoms": "Hf6–O7", "group": "OH", "length_ang": 2.022, "bond_order": 0.75, "charge": -0.84, "hydrogen_bonds_accepted": 1}, {"atoms": "Hf6–O8", "group": "OH", "length_ang": 2.045, "bond_order": 0.7, "charge": -0.82, "hydrogen_bonds_accepted": 1}, {"atoms": "Hf6–O9", "group": "OH", "length_ang": 1.998, "bond_order": 0.87, "charge": -0.86, "hydrogen_bonds_accepted": 0}, {"atoms": "Hf6–Br10", "group": "Br", "length_ang": 2.767, "bond_order": 0.59, "charge": -0.6, "hydrogen_bonds_accepted": 0}, {"atoms": "Hf6–O12", "group": "OH", "length_ang": 2.041, "bond_order": 0.71, "charge": -0.84, "hydrogen_bonds_accepted": 1}]}], "barrier": {"at_25_C_kJ_per_mol": {"ωB97M-V": 58.7, "PBE0-D3(BJ)": 49.3, "r²SCAN-D4": 50.2, "LC-ωPBE-D3(BJ)": 57.7, "ωB97M-V in C-PCM": 62.1}, "range_over_the_methods_kJ_per_mol": 12.8, "that_range_as_percent_of_ωB97M-V's_barrier": 22, "by_ωB97M-V_it_runs": "from intermediate 1 to saddle 2", "its_parts_by_ωB97M-V_kJ_per_mol": {"energy_in_a_vacuum": 79.5, "the_continuum": -19.3, "zero_point_energy": -2.7, "thermal_enthalpy": -2.2, "minus_T_times_entropy": 3.5}, "the_same_rise_by_the_structures'_B3LYP-D4_kJ_per_mol": 45.7}, "rates": [{"celsius": 25, "barrier_by_ωB97M-V_kJ_per_mol": 58.7, "log10_of_the_rate_per_second_with_1_mol_per_L_of_etchant_with_its_parts_together": {"ωB97M-V": 2.5, "PBE0-D3(BJ)": 4.2, "r²SCAN-D4": 4.0, "LC-ωPBE-D3(BJ)": 2.7, "ωB97M-V in C-PCM": 1.9}}, {"celsius": 80, "barrier_by_ωB97M-V_kJ_per_mol": 59.4, "log10_of_the_rate_per_second_with_1_mol_per_L_of_etchant_with_its_parts_together": {"ωB97M-V": 4.1, "PBE0-D3(BJ)": 5.5, "r²SCAN-D4": 5.3, "LC-ωPBE-D3(BJ)": 4.2, "ωB97M-V in C-PCM": 3.6}}], "net_reaction": {"about": "That bond's reaction with the neutral reagent, between separate molecules in the continuum with no explicit water, each at 1 mol/L but for water, which is pure. Against eight measured equilibria, ωB97M-V's net reactions are 28 kJ/mol (109%) too favourable for the four in which HF replaces a borate's OH, and 6 (47%) off on average for the rest.", "smiles": "Br + [OH][Hf]([OH])([OH])[O][Hf]([OH])([OH])[OH] >> [OH][Hf]([OH])([OH])[Br] + [OH][Hf]([OH])([OH])[OH]", "free_energy_at_25_C_kJ_per_mol": {"ωB97M-V": -34.9, "PBE0-D3(BJ)": -38.7, "r²SCAN-D4": -34.7, "LC-ωPBE-D3(BJ)": -34.2, "CCSD(T)": -28.4, "ωB97M-V in C-PCM": -38.9}, "energy_without_thermal_terms_by_ωB97M-V_kJ_per_mol": -25.0}, "other_saddles_or_held_points": {"about": "These are the structures' own B3LYP-D4 energies, with no thermal terms, above the reactants' complex. None is on the paths above.", "list": [{"between": ["the products' complex", "an intermediate with the bond whole, and a new group other than water on the metal"], "is_a_saddle": true, "energy_kJ_per_mol": 48.2, "changing_bonds_ang": ["O–Hf 2.87"]}, {"between": ["the reactants' complex", "an intermediate with the bond whole, and a new group other than water on the metal"], "is_a_saddle": true, "energy_kJ_per_mol": 56.6, "changing_bonds_ang": ["Hf–Br 3.39"]}, {"between": ["intermediate 1", "an intermediate with the bond whole, and a new group other than water on the metal"], "is_a_saddle": true, "energy_kJ_per_mol": 65.4, "changing_bonds_ang": ["O–H 1.26", "O–H 1.03", "O–H 1.18", "O–H 1.55"]}]}, "starts_in_the_search": 10479, "series": ["M(OH)₃–OM(OH)₃, in which what changes is the element M", "Hf(OH)₃ bound to a metal through O, in which what changes is the group that leaves", "Hf(OH)₃–OHf(OH)₃ with each etchant"], "structures_ang": {"the separate cluster": ["O -1.800 1.002 2.934", "Hf -0.548 -0.175 1.911", "O -1.511 -1.560 0.855", "O 0.728 -0.978 3.224", "O 0.408 0.819 0.498", "Hf 0.603 0.547 -1.441", "O 2.437 0.015 -1.981", "O -0.698 -0.933 -1.832", "O 0.066 2.229 -2.377", "H -2.575 1.449 2.565", "H -1.360 -1.530 -0.115", "H 1.362 -1.684 3.034", "H 3.184 -0.222 -1.414", "H -0.691 -1.492 -2.621", "H 0.396 2.512 -3.241"], "the reactants' complex": ["O -2.237 -1.475 -1.204", "Hf -1.506 0.683 -0.775", "O -1.406 0.942 -2.765", "O -3.374 1.246 -0.502", "O 0.426 -0.313 -0.719", "Hf 2.048 -0.387 0.697", "O 3.695 0.049 1.686", "O 1.910 1.774 0.260", "O 0.790 -0.975 2.154", "Br 0.305 -3.196 -2.398", "O -0.526 2.378 -0.161", "O 2.772 -1.982 -0.272", "O -1.579 -0.143 1.351", "H -2.611 -1.946 -0.441", "H -0.621 0.756 -3.297", "H -4.257 1.252 -0.121", "H 4.425 0.598 1.989", "H 2.371 2.385 0.854", "H 1.031 -0.989 3.091", "H 0.454 -1.099 -1.310", "H -0.925 2.998 0.466", "H 0.953 2.124 0.108", "H -1.559 -2.086 -1.591", "H -0.722 -0.462 1.767", "H -2.067 0.354 2.024", "H 2.209 -2.485 -0.891"], "saddle 1": ["O 1.029 0.172 2.164", "Hf -1.037 -0.642 1.616", "O -2.866 -1.083 0.902", "O -1.569 0.111 3.403", "O -0.004 -0.871 -0.309", "Hf 1.145 0.410 -1.510", "O 2.462 0.581 0.017", "O -0.459 -0.117 -3.105", "O 2.410 0.306 -3.020", "Br 0.712 -3.051 -2.607", "O -0.555 -2.519 2.130", "O 0.223 2.168 -1.266", "O -1.352 1.508 0.816", "H 1.675 0.364 1.415", "H -3.476 -0.442 0.513", "H -1.019 0.603 4.027", "H 3.405 0.790 -0.009", "H -0.377 -1.087 -3.278", "H 2.616 -0.333 -3.715", "H -0.062 -1.773 -0.690", "H -0.303 -2.838 3.006", "H -1.378 0.022 -2.818", "H 1.062 0.928 2.770", "H -1.347 2.205 1.490", "H -0.834 1.858 0.040", "H -0.104 2.733 -1.982"], "intermediate 1": ["O -1.592 -1.807 -0.190", "Hf -1.753 0.172 -0.701", "O -1.782 -0.055 -2.696", "O -3.709 0.493 -0.457", "O 0.378 0.520 -0.697", "Hf 2.129 -0.217 0.399", "O 3.495 -1.287 1.417", "O 3.250 1.412 0.095", "O 1.100 0.479 2.042", "Br 2.927 -1.217 -2.074", "O -1.646 2.484 -0.859", "O 0.891 -2.126 0.512", "O -1.401 0.578 1.499", "H -0.080 -2.078 0.225", "H -1.012 -0.280 -3.235", "H -4.288 1.221 -0.199", "H 3.400 -2.184 1.761", "H 3.946 1.580 -0.552", "H 1.353 0.170 2.924", "H 0.663 1.036 -1.467", "H -0.858 2.931 -0.511", "H -2.411 2.996 -0.550", "H -1.884 -2.490 -0.811", "H -0.429 0.535 1.811", "H -1.938 0.090 2.142", "H 1.253 -2.958 0.171"], "saddle 2": ["O -1.211 -1.398 -0.157", "Hf 0.998 -1.440 -0.600", "O 2.775 -1.546 -1.496", "O 1.023 -3.245 0.256", "O 1.400 -0.258 0.982", "Hf -0.794 1.970 1.625", "O -2.070 3.239 2.459", "O -0.519 0.451 2.901", "O 0.015 2.468 -0.222", "Br 1.433 3.317 2.588", "O 0.120 -2.287 -2.579", "O -2.168 0.869 0.534", "O 0.391 0.416 -1.680", "H -1.631 -0.500 0.113", "H 3.200 -1.011 -2.178", "H 0.357 -3.737 0.753", "H -2.187 4.172 2.229", "H 0.184 -0.141 2.570", "H 0.808 3.024 -0.237", "H 2.158 0.338 1.057", "H 0.660 -2.936 -3.060", "H -0.780 -2.651 -2.548", "H -1.553 -2.074 0.448", "H 0.225 1.270 -1.126", "H -0.252 0.396 -2.403", "H -2.583 1.295 -0.231"], "the products' complex": ["O 1.249 -3.398 -0.607", "Hf -0.084 -2.257 0.374", "O 0.212 -3.008 2.223", "O -1.539 -0.640 0.933", "O 0.005 -0.987 -1.499", "Hf 0.131 2.603 -0.424", "O -0.934 1.454 -1.703", "O -0.949 1.867 1.149", "O -0.299 4.518 -0.055", "Br 1.716 3.474 -2.518", "O 1.370 -0.727 1.140", "O 1.804 1.678 0.292", "O -1.726 -3.287 -0.140", "H -0.389 -0.066 -1.610", "H -0.282 -3.767 2.563", "H -1.301 0.345 1.040", "H -1.260 1.710 -2.577", "H -2.431 -0.677 0.554", "H 0.104 5.297 -0.463", "H 0.784 -1.038 -2.074", "H 1.551 0.210 0.789", "H 1.578 -0.725 2.086", "H 1.418 -3.403 -1.559", "H -2.638 -3.109 0.127", "H -0.768 2.129 2.063", "H 2.677 1.805 -0.105"]}, "run_times": ["search by a learned potential (OrbMol-v2) plus a model of solvation (26 atoms): 661 s on 32 vCPUs (Intel Xeon).", "convergence of saddles, with the descents to their ends, by B3LYP-D4 in C-PCM water, in PySCF, 7 runs (26 atoms): 947 to 1,844 s each on 16 vCPUs (AMD EPYC, Intel Xeon).", "relaxation of the lowest candidates by B3LYP-D4 in C-PCM water, in PySCF, 3 runs (26 atoms): 818 to 978 s each on 16 vCPUs (AMD EPYC, Intel Xeon).", "search by a learned potential (OrbMol-v2) plus a model of solvation, 6 runs (11 to 26 atoms): 127 to 1,284 s each on 16 vCPUs (AMD EPYC, Intel Xeon).", "vibrations by B3LYP-D4 in C-PCM water, in PySCF, 6 runs (26 atoms): 838 to 1,166 s each on 32 vCPUs (AMD EPYC).", "def2-TZVPD single points in PySCF, in four functionals in SMD water, and in ωB97M-V also in C-PCM and a vacuum, 9 runs (26 atoms): 786 to 1,179 s each on 8 vCPUs (AMD EPYC, Intel Xeon).", "relaxation of the lowest candidates by B3LYP-D4 in C-PCM water, in PySCF (15 atoms): 427 s on 8 vCPUs (AMD EPYC).", "vibrations by B3LYP-D4 in C-PCM water, in PySCF (15 atoms): 311 s on 16 vCPUs (AMD EPYC).", "relaxation of the lowest candidates by B3LYP-D4 in C-PCM water, in PySCF, 4 runs (2 to 11 atoms): 16 to 189 s each on 4 vCPUs (AMD EPYC).", "vibrations by B3LYP-D4 in C-PCM water, in PySCF, 4 runs (2 to 11 atoms): 7 to 268 s each on 4 vCPUs (AMD EPYC, Intel Xeon).", "search by a learned potential (OrbMol-v2) plus a model of solvation, 3 runs (2 to 9 atoms): 18 to 290 s each on 4 vCPUs (AMD EPYC).", "def2-TZVPD single points in PySCF, in four functionals in SMD water, and in ωB97M-V also in C-PCM and a vacuum, 5 runs (2 to 15 atoms): 16 to 422 s each on 4 vCPUs (AMD EPYC, Intel Xeon)."]}